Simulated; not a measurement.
{"formula": "Rb2NaCeCl6", "space_group": "Fm-3m", "property": "band gap", "method": {"name": "HSE06, without phonons or spin–orbit coupling", "program": "dft", "known_error": "We have no test on such magnets, and in our tests on 44 magnetic insulators of 3d metals HSE06 missed the measured gap by 0.7 eV on average."}, "notes": ["The remaining notes are on the crystal's structure and ground state.", "r²SCAN+U can choose the wrong magnetic order, or give one to a crystal that really has none."], "caution": "The crystal's structure or ground state is in some doubt; see the notes after the results.", "structure": {"cell": {"a": 10.87}, "sites": [["Rb", "8c", 0.25, 0.25, 0.25], ["Na", "4a", 0, 0, 0], ["Ce", "4b", 0.5, 0.5, 0.5], ["Cl", "24e", 0.2486, 0, 0]], "relaxed_in": "r²SCAN+U (U = 1 eV on Ce)", "starting_structure": "a calculated one from the Materials Project"}, "values": {"band_gap_eV": 4.72, "gap_type": "direct", "valence_top_at": "Γ", "conduction_bottom_at": "Γ", "least_direct_gap_eV": 4.72, "sizes_of_the_largest_moments_within_atomic_spheres_μB": {"Ce": 0.98}}, "ground_state": {"method": "r²SCAN+U", "program": "dft", "energy_above_hull_meV_per_atom": 46, "band_gap_eV": 2.15, "magnetic_order": "ferromagnetic", "kind_of_order_is_decided_in_this_method": false}, "notes_on_the_results": {"notes": ["Both edges belong to the majority spin.", "The valence bands are as high at W, to within 0.01 eV.", "The remaining notes are on the crystal's structure and ground state.", "The magnetic order is undecided, since the lowest states are too close to rank with confidence. The spins lie 7.7 Å or more apart and hardly couple, so they would be paramagnetic at all but the lowest temperatures."]}, "run_times": {"this_property": ["HSE06 single point with band energies (10 atoms, 3×3×3 k-mesh, bands at 3 k-points, spin-polarised): 40 s on 16 vCPUs (AMD EPYC)."]}}